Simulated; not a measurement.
{"formula": "Ba2AlSbO6", "space_group": "Fm-3m", "property": "Seebeck coefficient against doping and temperature", "of": {"carriers": "holes"}, "method": {"name": "Boltzmann equation at a constant relaxation time, on r²SCAN's bands with spin–orbit coupling", "program": "The DFT code and BoltzTraP2 26.3.1", "known_error": "In our only tests with gaps over 1 eV in r²SCAN, on three oxides and TiCoSb, whose gaps reach 2.2 eV, it fell short of all 14 measured coefficients, typically by a third."}, "notes": ["BoltzTraP2 interpolated the bands from 66 k-points that symmetry leaves distinct, and misses further points near the edges by about 1 meV.", "Each mass is that of one parabolic band with as many holes and the same conductivity or Seebeck coefficient.", "While one sign of carrier conducts, the coefficient depends on how the relaxation time changes with energy, and not on its length. The second set of values has scattering in proportion to the density of states, which in doped crystals missed measurements by more, nearly always falling short, and sometimes had the wrong sign.", "Doping only moves the Fermi level in the static crystal's bands, which is crude at 10²¹ per cm³. Phonon drag and polarons are left out, and whether the crystal can be so doped or so heated isn't calculated.", "The remaining notes are on the crystal's structure and ground state.", "The gap in r²SCAN is typically 20 to 30% too narrow, by our tests."], "caution": "Some of these results are doubtful; see the notes after them.", "structure": {"cell": {"a": 7.971}, "sites": [["Ba", "8c", 0.25, 0.25, 0.25], ["Al", "4a", 0, 0, 0], ["Sb", "4b", 0.5, 0.5, 0.5], ["O", "24e", 0.2477, 0, 0]], "relaxed_in": "r²SCAN", "starting_structure": "a calculated one from the Alexandria database"}, "values": {"net_doping_per_cm3": [1e+18, 1e+19, 1e+20, 1e+21], "seebeck_coefficient_microvolt_per_K": {"300 K": [730, 532, 335, 149], "600 K": [801, 603, 405, 209], "900 K": [841, 643, 445, 248]}, "seebeck_coefficient_with_scattering_by_density_of_states_microvolt_per_K": {"300 K": [667, 469, 278, 122], "600 K": [765, 566, 369, 180], "900 K": [806, 608, 410, 214]}, "conductivity_over_relaxation_time_1e18_per_ohm_m_s": {"300 K": [0.015, 0.15, 1.5, 15], "600 K": [0.014, 0.14, 1.4, 13], "900 K": [0.012, 0.12, 1.2, 12]}, "fermi_level_below_the_valence_band_top_eV": {"300 K": [-0.15, -0.09, -0.03, 0.05], "600 K": [-0.36, -0.24, -0.12, 0.01], "900 K": [-0.59, -0.41, -0.23, -0.04]}, "conductivity_mass_in_electron_masses": {"300 K": [1.8, 1.8, 1.8, 1.9], "600 K": [2.0, 2.0, 2.0, 2.1], "900 K": [2.3, 2.3, 2.3, 2.4]}, "seebeck_mass_in_electron_masses": {"300 K": [6.2, 6.2, 6.2, 6.1], "600 K": [5.4, 5.4, 5.4, 5.2], "900 K": [4.9, 4.9, 4.9, 4.8]}, "highest_power_factor_over_relaxation_time_1e10_W_per_m_K2_s": {"300 K": 33, "600 K": 58, "900 K": 72}, "doping_at_that_power_factor_per_cm3": {"300 K": 9e+20, "600 K": 1e+21, "900 K": 1e+21}, "seebeck_coefficient_at_that_power_factor_microvolt_per_K": {"300 K": 158, "600 K": 209, "900 K": 248}, "gap_of_these_bands_eV": 2.3}, "ground_state": {"method": "r²SCAN", "program": "dft", "energy_above_hull_meV_per_atom": 14, "magnetic_order": "none"}, "notes_on_the_results": {"notes": ["The bands have a gap of 2.30 eV, against a gap of 2.30 eV without spin–orbit coupling.", "Within 0.3 eV of their top, the valence bands have maxima at Γ (one valley, shared by 2 bands), at Γ (one valley, 0.02 eV lower) and at Γ (one valley, shared by 2 bands, 0.29 eV lower).", "The highest power factor is sought among the dopings of 10¹⁷ to 10²¹ per cm³ that give the coefficient the carriers' own sign, and leave the Fermi level within 0.5 eV of the gap. At 600 and 900 K it is still rising at one of those limits.", "The remaining notes are on the crystal's structure and ground state.", "Another structure of this formula, one from our own calculations in space group R-3m, lies 9 meV per atom below the crystal."]}, "run_times": {"this_property": ["r²SCAN+SOC single point with band energies, 2 runs (10 atoms, 4×4×4 k-mesh): 14 s (bands at 10 k-points) and 20 s (bands at 20 k-points) on 4 vCPUs (Intel Xeon).", "r²SCAN+SOC single point with band energies (10 atoms, 4×4×4 k-mesh, bands at 64 k-points): 12 s on 16 vCPUs (Intel Xeon).", "BoltzTraP2, band interpolation and Boltzmann transport (10 atoms, 8 bands, 66 irreducible k-points): 5 s on 4 vCPUs (AMD EPYC).", "BoltzTraP2, band interpolation and search for valleys (10 atoms, 8 bands, 66 irreducible k-points): 3 s on 4 vCPUs (AMD EPYC).", "Together these used 6.0 vCPU-minutes."]}}